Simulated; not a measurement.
{"formula": "Ca2La", "space_group": "Cm", "property": "Bader charges", "method": {"name": "r²SCAN, with Bader's analysis of the density", "program": "our DFT code", "known_error": "In our tests on over 100 crystals, our DFT code's and VASP's mean charges of an element differed by 0.01 e in the median, and by about 0.3 e at most, in perchlorates, where our DFT code's match a calculation with all the electrons."}, "notes": ["Sites are numbered by element in the order of the structure's list, and are given only where an element's atoms differ by 0.05 e or more.", "A range is over the atoms of one site, which the magnetic order or its distortion makes unlike.", "A Bader charge is not an oxidation state: in a salt it's usually smaller, and in an alloy it also counts how the atoms share the space.", "Our own script averages the atoms' charges, and gives any maximum of the density on a bond between two like atoms of a non-metal or metalloid to those atoms.", "Electrons between the atoms, as in an electride, count as an atom's unless the density has a maximum there.", "The remaining notes are on the crystal's structure and ground state.", "r²SCAN can give a metal moments that are too large, or that the real one lacks, and can choose the wrong order."], "caution": "The crystal's structure or ground state is in some doubt; see the notes after the results.", "values": {"mean_charges_e": {"Ca": 0.78, "La": -1.2}, "charges_of_unlike_sites_e": {"Ca1": 0.85, "Ca2": 0.71, "Ca3": 0.73, "Ca4": 0.84, "La1": {"from": -1.23, "to": -1.17}, "La2": {"from": -1.31, "to": -1.08}}, "mean_basin_volumes_Å3": {"Ca": 26.7, "La": 64.8}, "electrons_outside_the_atoms_per_formula_unit": 0.37}, "structure": {"cell": {"a": 14.458, "b": 3.854, "c": 9.279, "beta": 105.59}, "sites": [["Ca", "2a", 0, 0, 0], ["Ca", "2a", 0.0561, 0, 0.6135], ["Ca", "2a", 0.3323, 0, 0.6678], ["Ca", "2a", 0.6652, 0, 0.3314], ["La", "2a", 0.3834, 0, 0.2676], ["La", "2a", 0.7269, 0, 0.955]], "relaxed_in": "r²SCAN", "starting_structure": "a calculated one from the Alexandria database"}, "ground_state": {"method": "r²SCAN", "program": "our DFT code", "energy_above_hull_meV_per_atom": 27, "magnetic_order": "antiferromagnetic", "kind_of_order_is_decided_in_this_method": false}, "notes_on_the_results": {"notes": ["The density has maxima away from the nuclei, whose 0.37 electrons per formula unit belong to no atom.", "The basins leave out 5% of the cell, where the density is under 0.001 electrons per bohr³ or belongs to no atom.", "The remaining notes are on the crystal's structure and ground state.", "Another structure of this formula, one from Alexandria in space group Cmcm, lies 11 meV per atom below the crystal.", "The magnetic order is undecided, since the lowest states are too close to rank with confidence.", "In its magnetic order, a distortion shifts atoms by up to 0.03 Å, which is averaged out in the structure that is given."]}, "run_times": {"this_property": ["Our DFT code, r²SCAN single point with Bader charges, with its SCF unconverged (24 atoms, 160 k-points, spin-polarised): 31 min on 16 vCPUs (Intel Xeon).", "Our DFT code, r²SCAN single point with Bader charges (24 atoms, 160 k-points, spin-polarised): 20 min on 32 vCPUs (Intel Xeon).", "Together these used 19 vCPU-hours."]}}